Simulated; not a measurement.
{"formula": "TbPt4In", "space_group": "F-43m", "property": "surface energy and work function", "of": {"face": "(1 1 0)", "termination": "half a plane of Pt, with TbPt2In at 1.35 Å beneath it as cut"}, "method": {"name": "r²SCAN on a slab", "program": "our DFT code", "known_error": "In our r²SCAN tests, work functions were 0.2 eV too low on average and up to 0.7 (37 faces of 16 crystals), and five elements' mean surface energies within 21% of measurement; compounds' are untested."}, "notes": ["The surface stress is rough: in our test on one face of a metal, it went from 0.8 to 1.9 N/m with the mesh and the thickness.", "The cut leaves half of one plane on each side, and a face that ends in a whole plane can have very different values.", "The cut breaks 19.6 Pt–In (3.15 Å), 14.7 Pt–Pt (2.67 Å), 14.7 Tb–Pt (3.15 Å) and 4.9 Tb–In (3.29 Å) bonds per nm², for the two new faces together.", "The slab is bare and stoichiometric. A learned potential (PET-OMat) chose its cut and starting positions, from which r²SCAN relaxed it, with its middle held. A reconstruction may have been missed, and no other thickness was tried.", "The values leave out spin–orbit coupling.", "The remaining notes are on the crystal's structure and ground state.", "Tb is calculated as trivalent, with its 4f electrons held in the core, so their moment and levels are left out. Its PAW file is pslibrary's, regenerated with an added f projector that was set by agreement with VASP.", "The ground state's values with spin–orbit coupling are our DFT code's without it, plus the changes that VASP finds in r²SCAN, since our DFT code can't add it with our PAW files that hold 4f electrons in the core."], "values": {"surface_energy_J_per_m2": 1.41, "work_function_eV": 4.33, "tensile_surface_stress_averaged_over_directions_N_per_m": 2.2, "outer_atoms_move_out_from_slab_middle_A": {"Pt": -0.3}}, "structure": {"cell": {"a": 7.589}, "sites": [["Tb", "4a", 0, 0, 0], ["Pt", "16e", 0.6246, 0.6246, 0.6246], ["In", "4c", 0.25, 0.25, 0.25]], "relaxed_in": "r²SCAN", "starting_structure": "a calculated one from the Materials Project", "slab": {"atoms": 30, "thickness_A": 13.4, "surface_cell": {"a": 5.37, "b": 7.59, "gamma": 90.0}}}, "ground_state": {"method": "r²SCAN", "program": "our DFT code", "energy_above_hull_meV_per_atom": 45, "magnetic_order_without_4f_moments": "none"}, "notes_on_the_results": {"notes": ["Another cut of this face gives 1.36 J/m², as the mean of its two sides.", "Another cut of this face gives 1.37 J/m², as the mean of its two sides."]}, "run_times": {"this_property": ["The learned potential PET-OMat, first guess at the structure, which DFT may not use (6 atoms): 7 s on 4 vCPUs (Intel Xeon).", "The learned potential PET-OMat, screening and relaxations of candidate slabs, 3 runs (at most 112 atoms): from 84 s (1 face) to 5.4 min (7 faces) on 16 vCPUs (AMD EPYC), summing to 8.6 min.", "Our DFT code, r²SCAN relaxation in a fixed cell, 6 runs (cell with vacuum): from 24 s (24 atoms, 49 k-points, 5 steps) to 3.3 min (60 atoms, 21 k-points, 6 steps) on 16 vCPUs (AMD EPYC), summing to 9.8 min.", "Our DFT code, r²SCAN single point, 9 runs: from 26 s (24 atoms, 121 k-points, cell with vacuum) to 3.6 min (60 atoms, 44 k-points, cell with vacuum) on 16 vCPUs (AMD EPYC), summing to 14 min.", "Our DFT code, r²SCAN single point, 2 runs (6 atoms): 74 s (1,815 k-points) and 2.6 min (2,200 k-points) on 4 vCPUs (AMD EPYC).", "Together these used 8.9 vCPU-hours.", "These runs were for 6 cuts of its faces together."]}}